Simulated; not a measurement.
{"formula": "Ba2TiO4", "space_group": "P2_1/c", "property": "relaxed structure and ground state", "method": {"name": "r²SCAN+rVV10", "program": "dft", "in_general": "The crystal is relaxed with density functional theory in a plane-wave PAW code, using r²SCAN+rVV10, with spin. That is r²SCAN, a meta-GGA functional, with the nonlocal rVV10 term for dispersion forces. DFT starts from a learned potential's guess (PET-MAD or PET-OMat) where that lies near the starting structure, and from the starting structure too where the guess goes far. A few collinear magnetic orders are tried wherever a moment survives, and the relaxation keeps the starting symmetry unless such an order lowers it. All this is at 0 K, for perfectly ordered crystals, without zero-point energy, spin–orbit coupling or a Hubbard U."}, "values": {"volume_Å3_per_atom": 17.47, "density_g_per_cm3": 5.25, "formation_energy_eV_per_atom": -3.339, "cohesive_energy_eV_per_atom": 6.31, "band_gap_eV": 4.78, "least_direct_gap_eV": 4.91, "magnetic_order": "none"}, "structure": {"cell": {"a": 6.1, "b": 7.652, "c": 11.813, "beta": 117.5}, "sites": [["Ba", "4e", 0.0267, 0.0005, 0.3013], ["Ba", "4e", 0.3087, 0.1576, 0.0757], ["Ti", "4e", 0.3424, 0.7203, 0.0824], ["O", "4e", 0.1411, 0.6749, 0.6377], ["O", "4e", 0.2542, 0.6818, 0.4263], ["O", "4e", 0.2824, 0.0103, 0.5676], ["O", "4e", 0.3333, 0.2356, 0.8132]], "relaxed_in": "r²SCAN+rVV10", "starting_structure": "a measured one from the Crystallography Open Database", "before_relaxation": {"space_group": "P2_1/c", "cell": {"a": 6.096, "b": 7.681, "c": 11.902, "beta": 117.77}, "sites": [["Ba", "4e", 0.0285, 0.0002, 0.3006], ["Ba", "4e", 0.31, 0.1588, 0.0754], ["Ti", "4e", 0.3413, 0.7202, 0.0824], ["O", "4e", 0.1445, 0.6757, 0.6396], ["O", "4e", 0.2505, 0.6801, 0.4267], ["O", "4e", 0.2872, 0.0066, 0.569], ["O", "4e", 0.3333, 0.2366, 0.8143]]}}, "measured": ["Measured at an unlisted temperature: a = 6.096 Å, b = 7.681 Å, c = 11.902 Å and β = 117.77° (Wu and Brown, Acta Crystallographica B 29, 2009, 1973; COD 2107242). The relaxed volume is 0.8% smaller. In the measured cell, the relaxed fractional coordinates put every atom within 0.04 Å of its measured place."], "notes_on_the_results": {"notes": ["Relaxed Ba₂TiO₄: space group P2_1/c, 28 atoms in the primitive cell, 17.47 Å³ per atom, 5.25 g/cm³", "Neighbours: Ba1 has 8 O at 2.68 to 2.94 Å. Ba2 has 8 O at 2.54 to 3.43 Å and 1 Ti at 3.35 Å [1 more O at 3.59 Å]. Ti has 4 O (1 at 1.79, 2 at 1.82 and 1 at 1.83 Å) [TiO₄ tetrahedron, angles 104 to 112°]. O1 has 1 Ti at 1.82 Å and 4 Ba at 2.70 to 2.96 Å. O2 has 1 Ti at 1.83 Å and 5 Ba at 2.68 to 3.43 Å. O3 has 1 Ti at 1.79 Å and 3 Ba (1 at 2.54, 1 at 2.79 and 1 at 2.94 Å). O4 has 1 Ti at 1.82 Å and 4 Ba (3 at 2.68 to 2.86 and 1 at 3.23 Å). The shortest Ba–Ba distance is 3.89 Å.", "Formation energy: −3.339 eV per atom, from bcc Ba (space group Im-3m), ω-Ti (space group P6/mmm, lower in r²SCAN+rVV10 than its usual form) and O₂ molecules.", "Magnetism: no moments survive from a start with parallel spins.", "Band gap (r²SCAN+rVV10): 4.78 eV, indirect, from the zone-boundary point k = (0.5, 0, 0) to Γ. The least direct gap is 4.91 eV, at Γ. Here k is in the reciprocal axes of the conventional cell."]}, "run_times": {"this_calculation": ["r²SCAN+rVV10 single point, 2 runs (28 atoms): 10 s (90 k-points) and 42 s (24 k-points, spin-polarised) on 16 vCPUs.", "r²SCAN+rVV10 relaxation (28 atoms, 24 k-points, 6 steps): 11 s on 16 vCPUs (AMD EPYC).", "r²SCAN+rVV10 single point with band energies, 3 runs (28 atoms, 24 k-points): from 6 s (bands at 10 k-points) to 26 s (bands at 74 k-points) on 16 vCPUs (AMD EPYC), summing to 42 s.", "Together these used 28 vCPU-minutes."]}}